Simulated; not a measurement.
{"formula": "MgIr6Ga5", "space_group": "Cmmm", "property": "electric field gradients and quadrupole couplings", "method": {"name": "r²SCAN", "program": "dft", "known_error": "These runs use's own PAW data, which differ from the ground state's."}, "notes": ["The gradients are for atoms at rest. Vzz is the tensor's principal value of largest size. A coupling is the size of eQVzz/h, for the isotope's tabulated quadrupole moment Q (Stone, IAEA, INDC(NDS)-0833, 2021). A site's number counts its element's sites in the structure's order.", "Spin–orbit coupling is left out, which can move the gradients at and beside Ir. In our tests it moved some heavy elements' by next to nothing, and Bi's in Bi₂Se₃ by over half."], "caution": "Some of these results are doubtful; see the notes after them.", "values": {"sites": {"Mg": {"Vzz_1e21_V_per_m2": 0.08, "asymmetry": 0.04, "isotope": "25Mg", "quadrupole_coupling_size_MHz": 0.373, "highest_NQR_line_MHz": 0.112}, "Ir1": {"Vzz_1e21_V_per_m2": -2.2, "asymmetry": 0.87, "Vzz_axis": "along c", "isotope": "191Ir", "quadrupole_coupling_size_MHz": 43.4, "highest_NQR_line_MHz": 24.3}, "Ir2": {"Vzz_1e21_V_per_m2": 1.56, "asymmetry": 0.65, "Vzz_axis": "at 81° to its shortest bond (to Ga)", "isotope": "191Ir", "quadrupole_coupling_size_MHz": 30.8, "highest_NQR_line_MHz": 16.5}, "Ga1": {"Vzz_1e21_V_per_m2": 2.94, "asymmetry": 0.79, "isotope": "69Ga", "quadrupole_coupling_size_MHz": 12.1, "highest_NQR_line_MHz": 6.68}, "Ga2": {"Vzz_1e21_V_per_m2": 1.32, "asymmetry": 0.08, "isotope": "69Ga", "quadrupole_coupling_size_MHz": 5.45, "highest_NQR_line_MHz": 2.73}, "Ga3": {"Vzz_1e21_V_per_m2": -0.92, "asymmetry": 0.67, "isotope": "69Ga", "quadrupole_coupling_size_MHz": 3.79, "highest_NQR_line_MHz": 2.03}}}, "structure": {"cell": {"a": 4.281, "b": 12.844, "c": 6.055}, "sites": [["Mg", "2a", 0, 0, 0], ["Ir", "4l", 0, 0.5, 0.259], ["Ir", "8n", 0, 0.1702, 0.2518], ["Ga", "2d", 0, 0, 0.5], ["Ga", "4i", 0, 0.3382, 0], ["Ga", "4j", 0, 0.3337, 0.5]], "relaxed_in": "r²SCAN", "starting_structure": "a calculated one from the Alexandria database"}, "ground_state": {"method": "r²SCAN", "program": "dft", "energy_above_hull_meV_per_atom": 0, "magnetic_order": "none"}, "notes_on_the_results": {"notes": ["At Ir2, a coarser mesh of k-points changes the gradient by 13%.", "By Löwdin's projections in the DFT code, Ir1's d orbitals hold 8.24 electrons, and dxy + dx²−y² − (dxz + dyz)/2 − dz² is 0.00, with z along the axis of Vzz; Ir2's d orbitals hold 8.19 electrons, and dxy + dx²−y² − (dxz + dyz)/2 − dz² is +0.03, with z along the axis of Vzz. These counts move charge from anions to cations, so they compare only between sites with like neighbours, and to about 0.03 electron. A positive imbalance makes Vzz more positive, but uneven p orbitals, which aren't counted, often outweigh it.", "The gradient at Ir1 and Ir2 is less sure than the known error says.", "At Mg, Ga1, Ga2 and Ga3, a coarser mesh of k-points may change the gradient by up to a quarter, or by 0.04 × 10²¹ V/m² where it is small.", "Where the asymmetry is near 1, Vzz's sign and axis say little."]}, "run_times": {"this_property": ["r²SCAN single point with electric field gradients (12 atoms, 1,050 k-points): 83 s on 4 vCPUs (Intel Xeon).", "r²SCAN single point with electric field gradients on a coarser k-mesh as a check (12 atoms, 540 k-points): 41 s on 4 vCPUs (Intel Xeon).", "r²SCAN single point (12 atoms, 540 k-points): 44 s on 4 vCPUs (AMD EPYC).", "Together these used 11 vCPU-minutes."]}}